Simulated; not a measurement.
{"formula": "AgBiIn4S8", "space_group": "R3m", "property": "lattice thermal conductivity", "of": {"temperature_K": 600}, "method": {"name": "the phonons' Boltzmann equation with three-phonon, four-phonon and isotope scattering, and wave-like tunnelling between branches, on forces from r²SCAN", "program": "The DFT code, phono3py 4.13 and FourPhonon 1.3, with our own scripts for the force constants", "known_error": "In our tests near 300 K, some in PBEsol, crystals that were too anharmonic for this method or had imaginary modes came out at 0.3 to 4 times the measured value."}, "notes": ["The crystal is taken as perfectly ordered, and any mixing of its elements on one kind of site, as in a solid solution, would usually lower the conductivity, and greatly if their masses differ widely.", "An element's sites are numbered in the order in which the structure lists them.", "Wavevectors q are in the reciprocal axes of the conventional cell.", "The vibrations are calculated without spin–orbit coupling, which can shift them with such heavy atoms.", "The remaining notes are on the crystal's structure and ground state.", "r²SCAN puts Cu's and Ag's filled d levels too high, so such a compound's gap is typically 0.6 to 1.1 eV too narrow, and can close."], "caution": "Some of these results are doubtful; see the notes after them.", "values": {"conductivity_W_per_m_K": null}, "structure": {"cell": {"a": 7.782, "c": 19.203}, "sites": [["Ag", "3a", 0, 0, 0], ["Bi", "3a", 0, 0, 0.3663], ["In", "3a", 0, 0, 0.7494], ["In", "9b", 0.1595, 0.8405, 0.2069], ["S", "3a", 0, 0, 0.1308], ["S", "3a", 0, 0, 0.6152], ["S", "9b", 0.1611, 0.8389, 0.4648], ["S", "9b", 0.1732, 0.8268, 0.9487]], "relaxed_in": "r²SCAN", "starting_structure": "a calculated one from the Alexandria database"}, "ground_state": {"method": "r²SCAN", "program": "dft", "energy_above_hull_meV_per_atom": 22, "magnetic_order": "none"}, "notes_on_the_results": {"notes": ["The conductivity isn't settled, since at 600 K the calculated widths of its phonons are on average 8.7% of their frequencies, and we trust this perturbation theory only up to 8%. The fitted force constants give no imaginary phonon.", "The solution itself came to 0.93 W/(m K), as a mean over directions. That and the figures below may be far off, and count as no values. In our tests, crystals that were too anharmonic mostly came out at 0.4 to 0.9 times their measured conductivities, but CuI at 4 times. The force constants were fitted to the forces in 100 randomly displaced supercells, with Born charges found by perturbation theory with r²SCAN.", "By direction, the solution came to 0.89 W/(m K) in the plane of a and b, and 0.99 along c.", "The heat capacity is 1.70 MJ/(m³ K). In displacements as large as classical thermal motion's, the cubic forces are 29% of the harmonic ones. The strongest bonds set that figure, which says little of a loosely held atom. Over all the modes, most of which carry little heat, the phonons' widths are on average 8.7% of their frequencies. Four-phonon collisions make 20% of the scattering of those that carry the heat.", "Half of the heat is carried by phonons below 25 cm⁻¹, and nine tenths below 102, in a spectrum that reaches 341. Half is carried by free paths of over 24 nm, in modes that hold 0.26% of the heat capacity. Half is carried by phonons that are faster than 1.9 km/s, and half by those that live longer than 9.5 ps. These medians follow whichever modes still carry the heat, so more scattering can raise them.", "By frequency, in steps of 20 cm⁻¹ from zero, the shares of the heat are 31, 42, 7, 3, 6, 3, 2 and 1%, with 5% above 160. By branch, counted from the lowest at each wavevector, the first 6 carry 25, 31, 19, 1, 1 and 3%, and the other 36 together 19%.", "These are the 8 modes with the largest shares of the heat on this mesh of 729 wavevectors, each with its number of equivalent wavevectors, its frequency, speed and lifetime, and their joint share: branch 3 at q = (1/9, 0, 0), ×6, 24 cm⁻¹, 4.2 km/s, 18 ps, 8.2%; branch 1 at q = (1/9, 0, 0), ×6, 10 cm⁻¹, 1.9 km/s, 76 ps, 7.3%; branch 2 at q = (1/9, 0, 0), ×6, 11 cm⁻¹, 2.1 km/s, 45 ps, 5.5%; branch 2 at q = (0, 1/9, 1/3), ×6, 18 cm⁻¹, 2.1 km/s, 36 ps, 4.1%; branch 3 at q = (0, 0, 1/3), ×2, 26 cm⁻¹, 4.3 km/s, 18 ps, 3.6%; branch 3 at q = (1/9, 0, 1/3), ×6, 34 cm⁻¹, 4.1 km/s, 7.7 ps, 3.2%; branch 2 at q = (1/9, 0, 1/3), ×6, 17 cm⁻¹, 2.2 km/s, 26 ps, 3.1%; branch 1 at q = (0, 1/9, 1/3), ×6, 17 cm⁻¹, 2.1 km/s, 29 ps, 3.1%. The modes nearest Γ also stand for the longer waves that the mesh misses, so their shares, and those of the lowest frequencies, depend on the mesh. The four-phonon rates are sampled at random, so the lifetime and share of a mode that is scattered mostly that way can be far off.", "It would be 19% higher without four-phonon scattering, the same with one isotope of each element, and the same by relaxation times, which treat every collision as resisting the flow. Tunnelling between modes gives 30% of it, or 0.28 W/(m K), which is left out of the shares of the heat above. Our own correction for the longest sound waves, which phono3py's mesh samples poorly, gives 13% of the conductivity. In grains of 100 nm, whose walls scatter every phonon, it is 0.74 W/(m K), or 80% as much. That includes 0.28 W/(m K) of tunnelling, which was calculated again with the walls' scattering added to the modes' widths. Of the heat in those grains, tunnelling aside, half is carried below 32 cm⁻¹ and nine tenths below 125, and the lowest three branches carry 66%. With tunnelling, the conductivity within such a grain is 0.72 W/(m K) along a, 0.72 along b and 0.79 along c. Tunnelling isn't calculated again for the mean values without four-phonon scattering and with one isotope of each element, but is held at 0.28 W/(m K).", "By the fitted force constants, the lowest optical mode at Γ is 40 cm⁻¹, with 47% of its kinetic energy on In (47% on In2), 40% on Bi and 12% on S; and the lowest mode of the waves that double the cell, at q = (1/2, 0, 1/2), is 29 cm⁻¹, moving the atoms mostly along c, with 36% of its kinetic energy on In (35% on In2), 26% on Bi, 21% on Ag and 17% on S. Under 40 cm⁻¹ the fit can be off by tens of cm⁻¹, and can hide a weak instability. A mode can be low because its atoms are heavy, so these shares needn't show which atom is held most loosely.", "At 600 K its phonons are strongly damped. Heat then also shifts their frequencies, which is left out, and can change the value by a third or more.", "A separate calculation of its harmonic spectrum, by frozen waves, found no imaginary mode at its own wavevectors."]}, "run_times": {"this_property": ["Drawing of randomly displaced supercells: 2 s on 4 vCPUs (AMD EPYC).", "r²SCAN single point, 104 runs: from 17 s (42 atoms, 24 k-points) to 69 s (70 atoms, 36 k-points) on 16 vCPUs, summing to 54 min.", "r²SCAN DFPT permittivity and Born charges with their ground state (14 atoms, 5×5×5 k-mesh, 7×7×7 k-mesh for the density and further k-points of its own for the field's response): 81 s on 16 vCPUs (AMD EPYC).", "phono3py and FourPhonon, phonon Boltzmann transport with three-phonon scattering and randomly sampled four-phonon processes, after a fit of force constants to given forces (14 atoms, 729 three-phonon q-points): 5.0 min on 16 vCPUs (AMD EPYC).", "Together these used 16 vCPU-hours."]}}